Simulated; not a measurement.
{"material": "amorphous SiO₂/largely crystalline HfO₂ with an oxide layer of 75% P and 25% La", "family": "dipole layers between amorphous silica and largely crystalline hafnia", "design": {"dopant": "La", "codopant": "P", "share": 75}, "added_cations_1e14_per_cm2": {"La": 1.81, "P": 5.44}, "method": "Learned potentials made this structure. NEP89 quenched the two films, and PET-MAD relaxed them, and then, with every mass set to 25 u, melted the middle of the stack at 5000 K, held it at 3200 K for 4.5 ps, cooled it to 1400 K in 9 ps and then to 100 K, and relaxed it. r²SCAN at 500 eV (PAW, Γ point, dipole correction) then relaxed it for up to 12 steps, towards 0.12 eV/Å. Atoms tagged 0 stayed where the potentials put them, and those tagged 2 moved as one body. The undoped stacks' and crystalline oxides' values were calculated beforehand in the DFT code, with the same PAW files. A threshold shift is the vacuum step of a blank, which is the same stack with a layer of HfO₂, less this stack's. In trials with P alone, no chain of bonds joined the silica to the hafnia in 3 of 16 cells. The shift of such a cell is that of two separate faces with the oxide between them, and not of a bonded gate stack.", "check_against_measurements": "This method missed its check: for six elements, differences between mean shifts were 0.32 V off, where 0.25 was allowed and predicting no change gives 0.44. That supports a large change's direction, and not its size. The other quantities are unchecked. No measured shift was compared for P.", "limits": "There is no silicon channel, gate metal or fixed charge, and the layer was put at the interface by hand. The potentials have no explicit long-range electrostatics. PET-MAD's energies favour large dipoles more than r²SCAN's do, so it probably exaggerates differences between layers. The slab's free faces can set its gap. The melt's height is fixed by an assumed volume for each oxide, which the added thickness mostly repeats.", "note": "This is one small glass. Its step scatters from glass to glass by 0.6 to 1.2 V, depending on the layer, so only the mean of many is a prediction. A state's shares are as the DFT code divides it among the atoms, and another division would give other shares.", "zero_of_the_shifts": "The blank only adds HfO₂ to HfO₂, which should shift nothing, yet its vacuum step lies 0.26 ± 0.05 V from that of the stack with no layer, for an unknown cause. So the zero of these shifts is unsure by about that much, and those from the blank were mostly more negative than the measured ones.", "threshold_shift_of_all_cells_V": {"mean": -0.51, "standard_error": 0.103, "cells": 127, "mean_from_the_stack_with_no_layer": -0.246}, "r2SCAN": {"vacuum_step_hafnia_less_silica_eV": -3.087, "slab_gap_eV": 3.592, "highest_filled_state_shares": {"O": 0.96, "Si": 0.04, "Hf": 0.0, "P": 0.0, "La": 0.0}, "lowest_empty_state_shares": {"O": 0.39, "Si": 0.0, "Hf": 0.61, "P": 0.0, "La": 0.0}, "threshold_shift_V": 1.442, "largest_force_left_eV_per_angstrom": 0.093, "dopants": {"La": {"effective_coordination_number": 5.39, "oxygen_bond_angstrom": 2.449, "share_of_its_oxygens_on_Si": 0.17, "share_of_its_oxygens_on_Hf": 0.33}, "P": {"effective_coordination_number": 3.87, "oxygen_bond_angstrom": 1.539, "share_of_its_oxygens_on_Si": 0.04, "share_of_its_oxygens_on_Hf": 0.61}}, "Si_O_Si_bridges": 48, "oxygens_on_one_Si": 1, "O_O_bonds": 0}, "structure_from_the_learned_potentials": {"cell_angstrom": [10.5, 10.5, 30.0], "elements": "O Si Si O O Si Si O O Si O O Si O O O O O Si O O O O O O O O O Si O O Si O O O Si Si O O O Si O O O Si O O Si O O Si Si Si O Si O O O O Si O O Si Si Si O Si Si O O O O O O Hf O Hf Hf O O O O Hf Hf O Hf O O O O O O Hf Hf O O Hf Hf O O Hf O O Hf Hf O O O O Hf Hf O O Hf O O Hf O O O O O Hf O O Hf O Hf O Hf O O O O Hf O O O Hf O O O O Hf O O O P O O O P O La O O La O O O O P O O P O O O P P", "tags": "01110100000101101000111101010101000000001111011110100011100101011101100111221122212122111222121122112212222111121121112212121211122222121122112111111111111111111111111111", "positions_angstrom": [[0.079, 10.281, 7.578], [7.49, 2.786, 11.737], [7.025, 5.54, 10.672], [1.176, 3.592, 9.717], [1.404, 2.57, 7.374], [6.564, 3.183, 9.008], [5.028, 10.358, 6.943], [2.867, 2.865, 5.264], [10.083, 4.404, 7.598], [9.795, 4.608, 5.987], [2.537, 8.238, 8.347], [7.608, 2.508, 10.047], [1.362, 2.436, 5.753], [8.977, 8.598, 11.626], [4.47, 0.392, 10.857], [9.0, 10.304, 5.419], [7.825, 6.868, 10.168], [5.268, 10.115, 8.522], [1.043, 3.939, 8.174], [8.203, 4.44, 5.635], [8.642, 9.159, 9.064], [5.708, 6.156, 11.405], [0.752, 2.283, 11.862], [0.651, 8.897, 10.074], [4.459, 1.349, 6.639], [0.235, 10.328, 12.192], [0.972, 0.906, 5.363], [4.464, 8.215, 10.181], [0.024, 10.211, 5.941], [4.835, 7.757, 17.423], [4.045, 9.175, 6.41], [4.656, 2.029, 10.881], [6.815, 3.069, 7.418], [0.403, 8.743, 5.42], [2.076, 5.134, 7.78], [9.358, 0.05, 8.631], [3.682, 5.298, 8.001], [0.218, 3.483, 5.226], [10.279, 6.094, 5.537], [7.656, 1.917, 5.3], [4.353, 6.689, 10.722], [0.774, 7.535, 12.345], [5.868, 2.412, 11.895], [3.255, 2.792, 11.262], [0.621, 7.326, 6.16], [3.939, 5.598, 9.574], [9.934, 8.521, 16.265], [5.188, 9.658, 10.07], [6.656, 9.349, 10.688], [2.228, 7.192, 5.949], [0.071, 8.816, 11.613], [4.264, 2.882, 6.11], [7.805, 0.562, 6.164], [8.265, 0.832, 7.71], [10.145, 1.177, 11.459], [5.115, 2.528, 9.403], [6.588, 4.783, 9.307], [6.435, 10.212, 6.16], [4.238, 3.925, 7.368], [1.646, 6.36, 11.6], [4.31, 6.599, 7.248], [1.256, 6.469, 10.012], [3.308, 7.849, 6.958], [1.736, 3.38, 11.218], [1.14, 7.76, 9.023], [9.925, 0.903, 9.877], [7.058, 3.302, 5.848], [7.978, 8.47, 10.374], [3.196, 6.724, 11.838], [5.545, 3.432, 5.231], [0.199, 7.421, 7.744], [8.767, 1.733, 12.12], [1.883, 8.559, 19.493], [4.438, 1.961, 19.109], [4.211, 3.764, 23.248], [0.329, 3.767, 24.723], [5.904, 8.945, 20.72], [8.357, 0.266, 19.016], [5.627, 5.519, 22.765], [3.097, 5.514, 22.96], [2.771, 0.263, 24.771], [4.354, 9.407, 19.024], [6.875, 2.013, 24.349], [3.411, 7.197, 19.266], [8.348, 5.514, 22.96], [6.876, 9.013, 24.349], [3.362, 1.439, 16.713], [2.225, 9.644, 16.116], [1.017, 1.315, 15.719], [8.02, 7.263, 24.772], [5.58, 3.767, 24.72], [5.624, 2.017, 22.763], [6.045, 5.379, 20.754], [1.626, 9.012, 24.35], [7.439, 8.15, 16.072], [10.035, 3.776, 21.143], [1.626, 5.513, 24.351], [4.212, 7.264, 23.25], [10.06, 7.231, 21.045], [2.312, 5.635, 20.009], [1.626, 2.013, 24.348], [0.33, 0.267, 24.722], [1.596, 0.317, 18.032], [9.463, 3.764, 23.248], [9.462, 7.266, 23.249], [0.329, 7.269, 24.725], [0.375, 2.018, 22.765], [7.014, 0.18, 20.707], [2.062, 2.537, 19.743], [0.925, 8.805, 17.51], [0.384, 5.481, 20.559], [3.098, 9.013, 22.96], [5.208, 2.291, 14.91], [0.273, 1.959, 20.575], [8.021, 0.263, 24.771], [0.372, 5.611, 16.353], [0.327, 9.122, 20.686], [9.912, 9.259, 18.89], [2.77, 7.261, 24.773], [3.097, 2.016, 22.959], [6.884, 7.216, 20.752], [8.347, 9.015, 22.96], [5.431, 1.938, 17.029], [2.772, 3.763, 24.774], [2.732, 5.869, 15.357], [9.461, 0.265, 23.247], [4.424, 0.298, 21.134], [5.985, 1.999, 20.524], [4.272, 7.534, 21.043], [4.211, 0.265, 23.248], [5.579, 0.268, 24.721], [0.377, 5.519, 22.766], [8.348, 2.015, 22.959], [5.579, 7.267, 24.724], [3.022, 0.589, 19.656], [0.376, 9.017, 22.764], [8.448, 5.472, 17.083], [6.803, 1.559, 18.59], [6.876, 5.513, 24.35], [5.626, 9.017, 22.766], [4.85, 5.696, 19.122], [4.488, 3.812, 21.006], [8.022, 3.763, 24.773], [3.569, 3.906, 19.05], [6.694, 9.018, 18.664], [4.971, 3.805, 17.514], [7.05, 3.719, 20.546], [5.401, 9.133, 17.819], [9.864, 3.392, 16.757], [1.491, 4.794, 12.001], [7.482, 2.86, 13.681], [1.953, 5.701, 16.58], [9.575, 0.208, 21.104], [9.23, 1.67, 15.17], [2.348, 4.571, 17.534], [10.25, 5.055, 18.71], [6.236, 5.867, 16.662], [6.107, 4.694, 14.729], [1.57, 0.286, 20.925], [8.67, 9.929, 14.617], [2.016, 7.024, 17.515], [6.419, 3.206, 14.744], [7.737, 4.455, 11.658], [9.604, 1.744, 19.044], [9.79, 4.796, 17.249], [7.181, 2.804, 16.093], [5.403, 10.246, 16.832], [8.43, 10.414, 16.949], [2.094, 0.643, 16.518], [8.536, 9.175, 15.931]]}, "structure_after_r2SCAN": {"cell_angstrom": [10.5, 10.5, 30.0], "elements": "O Si Si O O Si Si O O Si O O Si O O O O O Si O O O O O O O O O Si O O Si O O O Si Si O O O Si O O O Si O O Si O O Si Si Si O Si O O O O Si O O Si Si Si O Si Si O O O O O O Hf O Hf Hf O O O O Hf Hf O Hf O O O O O O Hf Hf O O Hf Hf O O Hf O O Hf Hf O O O O Hf Hf O O Hf O O Hf O O O O O Hf O O Hf O Hf O Hf O O O O Hf O O O Hf O O O O Hf O O O P O O O P O La O O La O O O O P O O P O O O P P", "tags": "01110100000101101000111101010101000000001111011110100011100101011101100111221122212122111222121122112212222111121121112212121211122222121122112111111111111111111111111111", "positions_angstrom": [[0.079, 10.281, 7.578], [7.455, 2.853, 11.67], [6.994, 5.573, 10.607], [1.15, 3.593, 9.722], [1.404, 2.57, 7.374], [6.524, 3.183, 8.985], [5.028, 10.358, 6.943], [2.867, 2.865, 5.264], [10.083, 4.404, 7.598], [9.795, 4.608, 5.987], [2.537, 8.238, 8.347], [7.589, 2.526, 10.017], [1.362, 2.436, 5.753], [8.949, 8.54, 11.61], [4.453, 0.39, 10.858], [9.0, 10.304, 5.419], [7.789, 6.88, 10.074], [5.268, 10.115, 8.522], [1.043, 3.939, 8.174], [8.203, 4.44, 5.635], [8.646, 9.161, 9.059], [5.703, 6.185, 11.385], [0.753, 2.266, 11.868], [0.635, 8.901, 10.074], [4.459, 1.349, 6.639], [0.148, 10.323, 12.198], [0.972, 0.906, 5.363], [4.425, 8.227, 10.195], [0.024, 10.211, 5.941], [4.63, 8.193, 17.168], [4.045, 9.175, 6.41], [4.623, 2.022, 10.841], [6.815, 3.069, 7.418], [0.403, 8.743, 5.42], [2.076, 5.134, 7.78], [9.358, 0.05, 8.631], [3.682, 5.298, 8.001], [0.218, 3.483, 5.226], [10.279, 6.094, 5.537], [7.656, 1.917, 5.3], [4.328, 6.698, 10.718], [0.759, 7.541, 12.346], [5.838, 2.445, 11.836], [3.24, 2.802, 11.241], [0.621, 7.326, 6.16], [3.917, 5.6, 9.579], [9.614, 8.93, 16.038], [5.17, 9.656, 10.064], [6.641, 9.341, 10.678], [2.228, 7.192, 5.949], [0.037, 8.809, 11.602], [4.264, 2.882, 6.11], [7.805, 0.562, 6.164], [8.265, 0.832, 7.71], [10.109, 1.194, 11.474], [5.09, 2.495, 9.363], [6.515, 4.782, 9.282], [6.435, 10.212, 6.16], [4.238, 3.925, 7.368], [1.633, 6.362, 11.603], [4.31, 6.599, 7.248], [1.258, 6.478, 10.016], [3.308, 7.849, 6.958], [1.718, 3.382, 11.213], [1.139, 7.764, 9.019], [9.872, 0.912, 9.901], [7.058, 3.302, 5.848], [7.958, 8.466, 10.342], [3.186, 6.707, 11.852], [5.545, 3.432, 5.231], [0.199, 7.421, 7.744], [8.76, 1.856, 12.152], [1.551, 8.868, 19.245], [4.272, 2.491, 18.93], [3.982, 4.253, 22.989], [0.1, 4.256, 24.463], [5.633, 9.45, 20.46], [8.129, 0.717, 18.808], [5.397, 6.008, 22.506], [2.868, 6.003, 22.701], [2.542, 0.752, 24.511], [4.074, 9.845, 18.741], [6.646, 2.502, 24.089], [3.17, 7.646, 19.0], [8.119, 6.003, 22.701], [6.646, 9.501, 24.089], [3.089, 1.695, 16.887], [1.95, 10.017, 15.959], [0.91, 1.778, 15.514], [7.791, 7.751, 24.513], [5.351, 4.256, 24.461], [5.395, 2.506, 22.504], [5.78, 5.888, 20.491], [1.397, 9.5, 24.09], [7.115, 8.634, 15.84], [9.837, 4.262, 20.85], [1.396, 6.002, 24.091], [3.983, 7.753, 22.99], [9.792, 7.707, 20.829], [2.059, 6.07, 19.75], [1.396, 2.502, 24.089], [0.101, 0.756, 24.462], [1.158, 0.662, 17.839], [9.234, 4.253, 22.989], [9.233, 7.754, 22.989], [0.1, 7.757, 24.465], [0.146, 2.506, 22.505], [6.78, 0.654, 20.501], [1.834, 2.997, 19.44], [0.603, 9.14, 17.289], [0.118, 5.984, 20.255], [2.869, 9.502, 22.701], [5.003, 2.586, 14.75], [0.063, 2.423, 20.296], [7.792, 0.751, 24.512], [0.183, 6.089, 16.013], [0.083, 9.588, 20.429], [9.599, 9.644, 18.679], [2.541, 7.75, 24.514], [2.868, 2.504, 22.7], [6.618, 7.717, 20.514], [8.118, 9.503, 22.701], [5.23, 2.378, 16.873], [2.542, 4.252, 24.514], [2.625, 6.227, 15.145], [9.232, 0.754, 22.988], [4.165, 0.777, 20.854], [5.777, 2.503, 20.324], [4.021, 7.989, 20.789], [3.982, 0.753, 22.988], [5.35, 0.757, 24.462], [0.148, 6.007, 22.506], [8.119, 2.504, 22.699], [5.35, 7.756, 24.464], [2.806, 1.113, 19.292], [0.147, 9.506, 22.505], [8.219, 5.998, 16.632], [6.604, 2.043, 18.395], [6.647, 6.002, 24.09], [5.397, 9.506, 22.506], [4.586, 6.14, 18.852], [4.247, 4.314, 20.786], [7.792, 4.252, 24.513], [3.329, 4.385, 18.784], [6.437, 9.507, 18.441], [4.673, 4.253, 17.213], [6.81, 4.236, 20.324], [5.166, 9.576, 17.56], [9.652, 3.901, 16.542], [1.46, 4.791, 12.009], [7.331, 3.055, 13.574], [1.759, 6.108, 16.314], [9.349, 0.697, 20.855], [9.083, 2.098, 14.971], [2.04, 4.969, 17.294], [9.951, 5.716, 18.379], [5.972, 6.34, 16.184], [5.891, 4.961, 14.383], [1.357, 0.734, 20.574], [8.393, 10.383, 14.402], [1.821, 7.432, 17.234], [6.219, 3.49, 14.549], [7.744, 4.508, 11.582], [9.384, 2.192, 18.786], [9.548, 5.338, 16.914], [6.955, 3.229, 15.935], [5.186, 10.697, 16.585], [8.179, 10.856, 16.739], [1.812, 0.994, 16.404], [8.238, 9.632, 15.706]]}, "run_times": ["melt and quench of 2 cells with the learned potential PET-MAD, 64 runs (170 atoms): 2,454 to 5,757 s each on 4 vCPUs (AMD EPYC, Intel Xeon).", "r²SCAN relaxation, 128 runs (170 atoms): 108 to 1,222 s each on 16 vCPUs (AMD EPYC, Intel Xeon).", "HSE06 single point, 4 runs (170 atoms): 408 to 921 s each on 16 vCPUs (AMD EPYC, Intel Xeon)."]}